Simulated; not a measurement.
{"formula": "Cr4USe8", "space_group": "R-3m", "property": "Bader charges", "method": {"name": "r²SCAN, with Bader's analysis of the density", "program": "our DFT code", "known_error": "In our tests on over 100 crystals, our DFT code's and VASP's mean charges of an element differed by 0.01 e in the median, and by about 0.3 e at most, in perchlorates, where our DFT code's match a calculation with all the electrons."}, "notes": ["Sites are numbered by element in the order of the structure's list, and are given only where an element's atoms differ by 0.05 e or more.", "A Bader charge is not an oxidation state: in a salt it's usually smaller, and in an alloy it also counts how the atoms share the space.", "Our own script averages the atoms' charges, and gives any maximum of the density on a bond between two like atoms of a non-metal or metalloid to those atoms.", "Electrons between the atoms, as in an electride, count as an atom's unless the density has a maximum there.", "The values leave out spin–orbit coupling.", "The remaining notes are on the crystal's structure and ground state.", "A partly filled 5f shell has several states in r²SCAN, and a calculation can end in one that is up to 0.1 eV per atom above the lowest, with another gap and another ranking of the magnetic orders.", "The ground state's moments on uranium are the spins alone, without the orbital moments that spin–orbit coupling brings. The real moments on uranium, and their order, may be quite different, or they may vanish.", "r²SCAN puts the filled 5f levels of uranium too high and the empty ones too low, which can close a gap, and then makes its magnetic order unreliable.", "Without a U, r²SCAN can turn an insulating sulfide or selenide with moments into a metal, as r²SCAN did GaV₄S₈ in our tests, though most such metals had no gap in HSE06 either.", "r²SCAN can give a metal moments that are too large, or that the real one lacks, and can choose the wrong order."], "structure": {"cell": {"a": 7.372, "c": 19.263}, "sites": [["Cr", "3a", 0, 0, 0], ["Cr", "9e", 0.5, 0, 0], ["U", "3b", 0, 0, 0.5], ["Se", "6c", 0, 0, 0.2616], ["Se", "18h", 0.1642, 0.8358, 0.073]], "relaxed_in": "r²SCAN", "starting_structure": "a calculated one from the Alexandria database"}, "values": {"mean_charges_e": {"Cr": 1.25, "U": 1.97, "Se": -0.87}, "charges_of_unlike_sites_e": {"Se1": -0.82, "Se2": -0.89}, "mean_basin_volumes_Å3": {"Cr": 10.7, "U": 21.0, "Se": 29.8}}, "ground_state": {"method": "r²SCAN", "program": "our DFT code", "energy_above_hull_meV_per_atom": 38, "magnetic_order": "ferromagnetic"}, "notes_on_the_results": {"notes": ["The remaining notes are on the crystal's structure and ground state.", "The gap depends on the magnetic order: on the k-points of the final runs in r²SCAN, an order with opposed spins at +6.0 meV per Cr or U atom has a gap of about 0.3 eV, where the given order has none.", "Spin–orbit coupling takes the ground state's density of states at the Fermi level from 0.43 to 0.24 per eV per atom."]}, "run_times": {"this_property": ["Our DFT code, r²SCAN single point with Bader charges (13 atoms, 400 k-points, spin-polarised): 1.9 min on 16 vCPUs (Intel Xeon)."]}}